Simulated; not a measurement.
{"formula": "LaPd2PtGe", "space_group": "I4mm", "property": "optical response and colour of a metal", "method": {"name": "r²SCAN", "program": "dft", "known_error": "In our tests on 21 metals, its reflectance near 633 nm missed the measured one by 4 percentage points in the median, but by 19 to 28 in copper, TiN and AuAl₂, and in an earlier test by 38 in VN."}, "notes": ["The spectrum is that of independent particles, without local fields or spin–orbit coupling. The free electrons' damping isn't calculated, but taken as 0.1 eV. The transitions between bands are smeared by 0.1 eV, and their lifetimes, which would smooth peaks and dips, are left out.", "A reflectance is a flat surface's at normal incidence, and the colour is that of its mirror reflection in daylight. They and ε are means over polarisations. The film is free-standing and has that mean ε, and the sunlight is AM1.5G. The sphere is far smaller than the wavelength, and a value for a range is a mean over photon energy.", "r²SCAN misplaces the f levels of La, so the transitions from or to them are unreliable.", "The lowest plasmon is taken as the first energy at which ε₁ rises through zero with an ε₂ under 2, or under 5 if that zero is sharp. The strongest peak of energy loss can lie far higher. Over 8 eV ε₁ often grazes zero, so the plasmon can be many eV wide, and another zero could have counted. Its energy hasn't been tested against measurement."], "structure": {"cell": {"a": 4.142, "c": 11.253}, "sites": [["La", "2a", 0, 0, 0], ["Pd", "4b", 0, 0.5, 0.2446], ["Pt", "2a", 0, 0, 0.5795], ["Ge", "2a", 0, 0, 0.364]], "relaxed_in": "r²SCAN", "starting_structure": "a guess, made by putting other elements into another crystal's structure, and relaxing or resizing it with learned potentials"}, "values": {"unscreened_plasma_energy_of_free_electrons_eV": 3.86, "least_unscreened_plasma_energy_over_polarisations_eV": 3.5, "polarisation_of_plasmon_and_onset": "along c", "lowest_plasmon_eV": 11.84, "interband_onset_eV": null, "reflectance_percent": {"450 nm": 48, "550 nm": 50, "633 nm": 52, "650 nm": 52}, "permittivity_at_633_nm": {"ε1": -0.8, "ε2": 18}, "interband_ε2": {"0.5 eV": 71, "0.75 eV": 45, "1 eV": 33, "1.25 eV": 29, "1.5 eV": 22, "2 eV": 17, "3 eV": 14, "5 eV": 6.6}, "plasmonic_quality_−ε1/ε2_at_633_nm": 0.04, "colour_CIELAB": {"L*": 76, "a*": 1, "b*": 2, "C*": 2}, "sunlight_absorbed_by_an_opaque_piece_percent": 42, "daylight_through_a_10_nm_film_percent": 27, "width_of_hyperbolic_range_eV": 0.0, "absorption_of_a_small_sphere_in_water_um2_per_um3": {"400 to 700 nm": 16, "700 to 1350 nm": 6.1}, "mean_interband_ε2_from_800_to_2500_nm": 37}, "ground_state": {"method": "r²SCAN", "program": "dft", "energy_above_hull_meV_per_atom": 0, "magnetic_order": "none"}, "notes_on_the_results": {"notes": ["The free electrons' plasma energy is 3.86 eV (3.5 across c and 4.5 along c). The plasmon is given for light polarised along c, where the crystal conducts best. That polarisation's ε₁ first rises through zero at 1.72 eV, but with an ε₂ of 8.8 that is too damped to count as a plasmon. The lowest zero that is sharp, or has little loss, is the plasmon at 11.84 eV.", "Up to 8 eV, the mean ε₂ of the transitions between bands has a local peak of 76 at 0.4 eV. For light polarised along c, the ε₂ of the transitions between bands is already over 1 at 0.3 eV, the lowest energy that is looked at, so no onset is given. A clear window, in which it stays under 1 just above the plasmon, is looked for only where the plasmon lies under 5 eV.", "At 633 nm, by axis, ε is −2.1 + 20i across c and 1.7 + 13i along c. Depending on the polarisation, it reflects 56% across c and 44% along c, a contrast of 12 points.", "Between 0.5 and 5 eV, a small sphere of it in water absorbs with its most prominent peak at 1.65 eV, where its cross-section for each volume is 13 μm² per μm³ and ε is −3.3 + 7.9i for the polarisation that absorbs most. By 5 eV that cross-section has risen further, to 74. The sphere's plasmon needs ε₁ near −3.5 and a small ε₂.", "From 1.73 eV to 3.43 eV, ε₁ is negative for one polarisation and positive for another, and that is the widest of several such stretches. But to count as hyperbolic it has to be larger in size than ε₂ in both, and no such range is 0.05 eV wide. Within that stretch it comes nearest at 3.09 eV, where ε is −2.1 + 14i across c and 1.9 + 14i along c."]}, "run_times": {"this_property": ["r²SCAN single point with independent-particle optics (5 atoms, 800 k-points, 56 empty bands, k·p interpolation between the k-points): 13 min on 4 vCPUs (AMD EPYC)."]}}